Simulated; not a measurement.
{"formula": "CuNb3O8", "space_group": "P2_1/c", "property": "orbital make-up of the electronic states", "method": {"name": "r²SCAN, with Löwdin's projections of the states", "program": "our DFT code", "known_error": "In our tests on 61 crystals, our DFT code and VASP agreed within 0.05 eV on a centre and 1 point on a share nine times in ten, but another choice of orbitals often changes a share by 10 to 60% of itself, and typically moves a centre by 0.1 eV, or by 0.3 for an early metal's d and 0.7 for a metal's p."}, "notes": ["Our DFT code projects the states on free atoms' orbitals, made orthogonal by Löwdin's method, and our own script averages over energy, so counts and shares are approximate.", "A shell's centre is the mean energy of the middle 80% of its filled states, over all its element's atoms, and its marks are the means around their 10% and 90% points. Its count includes its share of the bonds, so a formally empty shell has one too.", "What a shell has below the lowest energy that is counted, as in the 2s bands of N, O and F, is left out, so its count can be short.", "Energies are from the valence-band top, and states are counted down to −12 eV. A shell may have gaps between its marks, so its centre is a mean and needn't be a level. Weight in a distant band can pull a mark far out, and the centre too.", "The shares of the highest filled and the lowest empty state are means over any states that are degenerate with them. Those within 0.3 eV can differ, since a flatter band nearby can outweigh that state.", "The rest of the states lies in shells that aren't named, such as most elements' outer s, or in no orbital, as between the atoms. Most metals' empty p shells aren't projected on, so their neighbours' counts and shares take in part of that weight.", "The remaining notes are on the crystal's structure and ground state.", "r²SCAN binds monovalent Cu in oxides too weakly against divalent Cu and the metal, by about 0.1 eV for each Cu atom in our test against measurement. So it makes Cu₂O unstable against CuO and Cu, though the real one is stable.", "r²SCAN puts Cu's and Ag's filled d levels too high, so such a compound's gap is typically 0.8 to 1.5 eV too narrow, and can close."], "values": {"filled_shells": {"Cu 3d": {"electrons_per_atom": 9.6, "centre_eV": -0.68, "lower_mark_eV": -2.6, "upper_mark_eV": -0.1}, "Nb 4d": {"electrons_per_atom": 2.5, "centre_eV": -6.13, "lower_mark_eV": -7.6, "upper_mark_eV": -2.9}, "O 2p": {"electrons_per_atom": 4.9, "centre_eV": -5.01, "lower_mark_eV": -7.2, "upper_mark_eV": -3.3}}, "shares_within_0.3_eV_of_the_valence_band_top_percent": {"Cu 3d": 77, "O 2p": 11, "Nb 4d": 9, "the rest": 3}, "shares_within_0.3_eV_of_the_conduction_band_bottom_percent": {"Nb 4d": 82, "O 2p": 12, "Cu 3d": 2, "the rest": 4}, "shares_of_the_highest_filled_state_percent": {"Cu 3d": 77, "O 2p": 16, "Nb 4d": 5, "the rest": 2}, "shares_of_the_lowest_empty_state_percent": {"Nb 4d": 86, "O 2p": 9, "Cu 3d": 2, "the rest": 3}}, "structure": {"cell": {"a": 7.523, "b": 5.047, "c": 15.314, "beta": 107.36}, "sites": [["Cu", "4e", 0.2407, 0.244, 0.0801], ["Nb", "4e", 0.0164, 0.7448, 0.1645], ["Nb", "4e", 0.2479, 0.7494, 0.4242], ["Nb", "4e", 0.4912, 0.2378, 0.3323], ["O", "4e", 0.0032, 0.0692, 0.0987], ["O", "4e", 0.085, 0.581, 0.7844], ["O", "4e", 0.1475, 0.0734, 0.4527], ["O", "4e", 0.2349, 0.6025, 0.155], ["O", "4e", 0.2782, 0.078, 0.8452], ["O", "4e", 0.3507, 0.6028, 0.5388], ["O", "4e", 0.416, 0.0725, 0.2182], ["O", "4e", 0.4585, 0.5736, 0.8995]], "relaxed_in": "r²SCAN", "starting_structure": "a calculated one from the Materials Project"}, "ground_state": {"method": "r²SCAN", "program": "our DFT code", "energy_above_hull_meV_per_atom": 18, "magnetic_order": "none"}, "run_times": {"this_property": ["Our DFT code, r²SCAN single point with density of states (48 atoms, 72 k-points, 352-point k-mesh for the density of states): 2.3 min on 16 vCPUs (AMD EPYC)."]}}